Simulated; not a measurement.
{"formula": "InSbS3", "space_group": "Pnma", "property": "a calculation that gave no result", "of": {"calculation": "a search for hops in a learned potential", "settings": {"ion": "S", "by": "interstitial"}}, "method": {"name": "a search for hops in a learned potential, for the crystal as relaxed in r²SCAN+rVV10", "program": "UPET 0.3.1, and the DFT code"}, "notes": ["The remaining notes are on the crystal's structure and ground state.", "The gap in r²SCAN+rVV10 is typically 20 to 30% too narrow, by our tests."], "caution": "The crystal's structure or ground state is in some doubt; see the notes after the results.", "structure": {"cell": {"a": 9.325, "b": 3.824, "c": 13.277}, "sites": [["In", "4c", 0.1526, 0.25, 0.0438], ["Sb", "4c", 0.0268, 0.25, 0.6505], ["S", "4c", 0.001, 0.25, 0.8833], ["S", "4c", 0.1587, 0.25, 0.484], ["S", "4c", 0.3094, 0.25, 0.2082]], "relaxed_in": "r²SCAN+rVV10", "starting_structure": "a calculated one from the Materials Project"}, "ground_state": {"method": "r²SCAN+rVV10", "program": "dft", "energy_above_hull_meV_per_atom": 0, "magnetic_order": "none"}, "notes_on_the_results": {"notes": ["No barrier is given for interstitial S, since the search in the learned potential failed to reach the saddle of a hop that may decide the barrier, and a second search, in PET-OMat, gave no sound path either. So DFT had no sound path to calculate. The search ran in the learned potential PET-MAD, in a supercell of 80 atoms that repeats every 12.1 Å, with the crystal's lattice held. The interstitial and its saddles were then relaxed again in a cell of 320 atoms (20.2 Å), whose energies are given. The potential has no notion of charge. The interstitial can rest in several forms. Form A is at (0.16, 0.25, 0.89), with 1 In at 2.43 Å and 1 S at 2.03 Å. Form B, which is 0.08 eV higher, is a pair of S atoms 2.02 Å apart that share one S3 site. Form C, which is 0.09 eV higher, is a pair of S atoms 2.01 Å apart that share one S2 site. Form D, which is 0.25 eV higher, is at (0.14, 0.25, 0.37), with 2 Sb at 2.69 Å and 1 S at 2.00 Å. Energies are counted from the interstitial's lowest form. The interstitial's lowest hops are one from form A to form A, in which 2 atoms move together, by 2.93 and 2.74 Å, with its saddle at 0.51 eV (0.95 in the smaller cell); one from form A to form C, in which 2 atoms move together, by 2.09 and 1.07 Å, at 0.52 eV; one from form B to form B, in which the interstitial only turns in place, 2 atoms moving by 1.25 and 1.25 Å, at 0.57 eV; one from form C to form D, in which 2 atoms move together, by 1.38 and 1.07 Å, at 0.58 eV; one from form A to form B, in which 3 atoms move together, by 3.73, 1.50 and 1.24 Å, at 0.77 eV. Of 40 candidate hops, 17 were followed to a saddle, and 5 of those proved to be several hops in a row. As the potential relaxes them, without DFT, the hops that it followed to a saddle cross the crystal along b at 0.51 eV, which is at best an upper limit. That figure doesn't count as a value. Halfway along, and roughly relaxed by the potential in the smaller cell, one hop whose saddle wasn't reached lies at 0.29 eV. The search broke down there, so that is no result. Its band had its highest image at 8.12 eV when given up, which is no result either. The search was then repeated with PET-OMat as the potential. As the potential relaxes them, without DFT, the hops that it followed to a saddle cross the crystal along b at 0.55 eV, which is at best an upper limit. That figure doesn't count as a value. Halfway along, and roughly relaxed by the potential in the smaller cell, one hop whose saddle wasn't reached lies at 0.49 eV. The search broke down there, so that is no result. Every barrier, place, length and energy here, but the perfect crystal's, comes from structures that the learned potential relaxed and DFT didn't. Fixed settings of the search for hops, unless a run says otherwise: BFGS relaxes the defect's forms to 0.015 eV/Å or for 150 steps, whichever comes first. A band starts with 5 to 9 images between its ends, and has springs of 1 eV/Å² and the improved tangent. FIRE moves it to 0.3 eV/Å or for 25 steps, and then, with its top image climbing and looser limits for the others, to 0.04 eV/Å or for 80 steps. A band that passes a resting place is split there. A top image that hasn't settled is then moved on its own, by BFGS. A hop is given up if its ends relax to other places, if over 0.12 eV/Å is left on its top image, or if an atom jumps over 2.2 Å between images. In a larger cell BFGS relaxes each form and saddle to 0.01 eV/Å or for 110 steps, with a saddle kept from moving along its band. Any band still running 120 minutes into the search is stopped, and so is any relaxation at 180 minutes. Within one search, any second potential only recalculates the energies, with no atom moved, and its figures aren't given here.", "The remaining notes are on the crystal's structure and ground state.", "Learned potentials relaxed some other structures of this formula and put them higher, and DFT didn't calculate them, so one may still be lower."]}, "run_times": {"this_calculation": ["The learned potential PET-MAD, relaxations and nudged elastic bands for an interstitial's hops (81 atoms, at least 17 paths, minima and saddles relaxed again with 321 atoms): 72 min on 16 vCPUs (AMD EPYC).", "The learned potential PET-OMat, relaxations and nudged elastic bands for an interstitial's hops (81 atoms, at least 18 paths, minima and saddles relaxed again with 321 atoms): 45 min on 16 vCPUs (Intel Xeon).", "Together these used 31 vCPU-hours."]}}